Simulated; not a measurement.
{"formula": "FeP4", "space_group": "P2_1/c", "property": "a calculation that gave no result", "of": "the gap's shift by zero-point motion and by warming, and its slope", "method": {"name": "the gap with temperature, starting from the crystal as relaxed in r²SCAN", "program": "Our DFT code; VASP 6.6.1", "settings": {"functional": "r2SCAN"}, "in_general": "Second-order perturbation theory (Allen, Heine and Cardona, non-adiabatic) shifts the ground state's band edges by PBEsol's or r²SCAN's harmonic phonons, corrected for long polar waves. Thermal expansion comes from a learned potential, which relaxes the crystal itself, and its effect from the ground state's method. Anharmonicity, spin–orbit coupling and excitons are omitted. PBE's zero-point shifts mostly lie within 25% of measured ones (Miglio and others, 2020), and slopes are usually too gentle. A run that names no functional takes r²SCAN where the tool allows that for the crystal, and otherwise PBEsol. In our tests on 15 crystals, r²SCAN's zero-point shifts were 40% over measured ones at the median. PBEsol's shifts are ABINIT's or Quantum ESPRESSO 7.5's, with our own pseudopotentials. r²SCAN's are VASP's, from displaced supercells. Our scripts join the sums and work out α, the expansion, supercells' force constants and, outside ABINIT, the longest waves."}, "notes": ["Its times may leave out other runs that it had begun."], "structure": {"cell": {"a": 4.615, "b": 13.641, "c": 6.997, "beta": 101.57}, "sites": [["Fe", "2a", 0, 0, 0], ["Fe", "4e", 0.1426, 0.1695, 0.3812], ["P", "4e", 0.0725, 0.7249, 0.8644], ["P", "4e", 0.1961, 0.5535, 0.2506], ["P", "4e", 0.2636, 0.6129, 0.6953], ["P", "4e", 0.3455, 0.1072, 0.1465], ["P", "4e", 0.3686, 0.056, 0.5706], ["P", "4e", 0.4927, 0.2195, 0.9686]], "relaxed_in": "r²SCAN", "starting_structure": "a calculated one from the Materials Project"}, "notes_on_the_results": {"notes": ["It was stopped before it finished."]}, "run_times": {"this_calculation": ["Our DFT code, r²SCAN single point (30 atoms, 56 k-points): 7 s on 16 vCPUs (AMD EPYC).", "Our DFT code, r²SCAN DFPT permittivity and Born charges with their ground state (30 atoms, 56 k-points, further k-points of its own for the field's response): 98 s on 16 vCPUs (AMD EPYC)."]}}